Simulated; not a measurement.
{"formula": "La6Ru2IrAu", "space_group": "R3", "property": "relaxed structure and formation energy", "method": {"name": "r²SCAN", "program": "dft", "known_error": "On alloys and other crystals with few anions or none in our tests, it missed measured formation enthalpies by 0.05 eV per atom and volumes by 1.5% on average. Its competing phases and elements may have used any of our builds. Put on one zero, their energies agreed within 0.13 meV per atom in nine of ten, but about one magnetic run in fifty ended in another state."}, "notes": ["The values with spin–orbit coupling rest on a further run, with no atom moved. All the others leave it out.", "The hull is built from a list of measured and predicted phases of these elements, in the same method. Most of those were relaxed by a learned potential and then loosely by DFT, which in a few left the potential's cell as it was.", "In our tests the cohesive energies of 22 transition metals missed by 0.4 eV per atom on average, and a compound carries its elements' errors in proportion.", "The states at the Fermi level are averaged over about 0.1 eV.", "A label such as La1 counts that element's sites, in the structure's order.", "The formation energy is relative to double hcp La, hcp Ru, fcc Ir and fcc Au.", "Our list of phases has no other structure of this formula, so none was compared."], "structure": {"cell": {"a": 7.275, "c": 19.998}, "sites": [["La", "9b", -0.0001, 0.6367, 0], ["La", "9b", 0.0126, 0.3442, 0.5054], ["Ru", "3a", 0, 0, 0.2553], ["Ru", "3a", 0, 0, 0.7602], ["Ir", "3a", 0, 0, 0.5827], ["Au", "3a", 0, 0, 0.0808]], "relaxed_in": "r²SCAN", "before_relaxation": {"source": "a calculated one from the Alexandria database", "space_group": "R3", "cell": {"a": 7.287, "c": 19.889}, "sites": [["La", "9b", 0.0051, 0.6469, 0], ["La", "9b", 0.0186, 0.3411, 0.5054], ["Ru", "3a", 0, 0, 0.2488], ["Ru", "3a", 0, 0, 0.753], ["Ir", "3a", 0, 0, 0.5867], ["Au", "3a", 0, 0, 0.0863]]}}, "values": {"formation_energy_eV_per_atom": -0.473, "energy_above_hull_meV_per_atom": 77, "cohesive_energy_eV_per_atom": 5.15, "band_gap_eV": 0.0, "states_at_fermi_level_per_eV_per_atom": 0.49, "unenhanced_sommerfeld_coefficient_mJ_per_K2_per_mol_of_atoms": 1.16, "density_g_per_cm3": 7.74, "volume_Å3_per_atom": 30.55, "magnetic_order": "none", "formation_energy_with_spin_orbit_eV_per_atom": -0.464, "band_gap_with_spin_orbit_eV": 0.0, "states_at_fermi_level_with_spin_orbit_per_eV_per_atom": 0.49, "dimensions_of_bonding": 3, "is_polar": true, "nearest_neighbours_Å": {"La–Ru": 2.8, "La–Ir": 2.87, "La–Au": 3.08}, "neighbours": {"La1": "2 Ru at 2.80 and 2.98 Å, 1 Ir at 2.87 Å, 1 Au at 3.10 Å and 8 La at 3.96 to 4.09 Å", "La2": "2 Ru at 2.82 and 2.99 Å, 1 Ir at 2.90 Å and 1 Au at 3.08 Å", "Ru1": "6 La (3 at 2.80 and 3 at 2.99 Å) [octahedron]", "Ru2": "6 La (3 at 2.82 and 3 at 2.98 Å) [octahedron, angles 85 to 94°]", "Ir": "6 La (3 at 2.87 and 3 at 2.90 Å) [octahedron, angles 87 to 94°]", "Au": "6 La (3 at 3.08 and 3 at 3.10 Å)"}, "shortest_distances_of_other_pairs_Å": {"Ru–Au": 3.49, "Ru–Ir": 3.55}, "lowest_mixture_of_other_formulas": [{"formula": "La2Ru", "space_group": "Pnma", "share_of_atoms": 0.6, "formation_energy_eV_per_atom": -0.319, "structure_is_from": "OQMD"}, {"formula": "La2IrAu", "space_group": "C2/m", "share_of_atoms": 0.4, "formation_energy_eV_per_atom": -0.896, "structure_is_from": "our own calculations"}], "energy_above_that_mixture_meV_per_atom": 77}, "notes_on_the_results": {"notes": ["DFT reaches this structure both by itself and after a learned potential has taken the relaxation's first steps. No distortion of lower symmetry was looked for, except any that an order of spins or orbitals brings, so the crystal may be unstable against one.", "No lower state came from starting with parallel spins."]}, "run_times": {"relaxation_and_ground_state": ["The learned potential PET-MAD, first guess at the structure, which DFT may not use (10 atoms): 17 s on 4 vCPUs (AMD EPYC).", "r²SCAN single point, 5 runs (10 atoms): from 20 s (5×5×5 k-mesh, light settings) to 60 s (50 k-points, spin-polarised) on 4 vCPUs (AMD EPYC), summing to 3.6 min.", "r²SCAN single point (10 atoms, 324 k-points): 16 s on 16 vCPUs (AMD EPYC).", "r²SCAN relaxation, 3 runs (10 atoms): from 9 s (4×4×4 k-mesh, 4 steps) to 25 s (5×5×5 k-mesh, 8 steps) on 16 vCPUs (AMD EPYC), summing to 53 s.", "r²SCAN single point with band energies (10 atoms, 196 k-points, bands at 145 k-points): 36 s on 16 vCPUs (AMD EPYC).", "r²SCAN single point with density of states (10 atoms, 4×4×4 k-mesh, 8×8×8 k-mesh for the density of states): 19 s on 16 vCPUs (AMD EPYC).", "r²SCAN+SOC single point with density of states (10 atoms, 4×4×4 k-mesh, 8×8×8 k-mesh for the density of states): 78 s on 16 vCPUs (AMD EPYC).", "Together these used 69 vCPU-minutes."]}}